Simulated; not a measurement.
{"reaction": "MoO2(tBu-amd)2 → MoO(tBu-amd)2 + O", "what": "Loss of O from bis(N,N'-di-tert-butylacetamidinato)dioxomolybdenum as an atom, in the gas", "ligands": {"tBu-amd": "N,N'-di-tert-butylacetamidinato"}, "about": "Each species is calculated as one uncharged molecule in vacuum, in its lowest form found, whatever its form in a real solid, liquid or vapour. Molecules are chosen to fill series, and some have never been made.", "series": ["Loss of O from MoO2Z2 as an atom, in the gas"], "method": {"program": "The DFT code, in Gaussian basis sets, with all electrons and scalar relativity (X2C).", "structures": "Shapes, conformers and spins were searched with the learned potential OrbMol-v2. The lowest few of each spin were then relaxed in PBE0-D3(BJ), which also gave the harmonic vibrations. That used x2c-TZVPPall on C and H, and the energies' basis on other atoms.", "energies": "Single points on those structures, each with a search for lower electronic states, in x2c-TZVPPall (quadruple zeta from K on) with added diffuse functions, and with no counterpoise correction. Open shells are unrestricted, and so is a singlet where that lowers it. Each species has the spin that is lowest in ωB97M-V, which is the main method. ωB97M(2) is a double hybrid. Its second-order term can fail badly for a partly filled d shell, above all in the first row.", "thermal_terms": "An ideal gas at 1 bar, of rigid rotors with PBE0-D3(BJ)'s unscaled harmonic vibrations. The entropy of modes under about 100 cm⁻¹ is damped by Grimme's formula. Only one conformer counts, so entropies and free energies of floppy molecules are rough. All the methods share these terms, and the spin–orbit shift.", "charges_and_bond_orders": "Intrinsic charges and spin populations come from the DFT code's own form of intrinsic atomic orbitals, and bond orders are Wiberg–Mayer indices in similar orbitals.", "spin_orbit_coupling": "Its shift is that of self-consistent two-component PBE0, in a triple-zeta basis with spin–orbit core potentials on heavy atoms. A light degenerate radical has its first-order lowering instead, and a free F, Cl or Br atom has its hydride's shift plus that lowering (an atom's from the DFT code's built-in PBE atom)."}, "check_against_measurements": "This reaction counts as unchecked, as the check had too few cases like it. On 30 measured transition metals' bond enthalpies (nearly all to F, Cl or methyl, and none of them to Zr or Hf), ωB97M-V is off by a mean of 18 kJ/mol (4.8%), and passes the marks that were set beforehand.", "check_of_the_search": "Of 139 random reactions that were searched again, with 2.5 times the effort and other random starts, 0 of 263 species and 2 of 32 saddles came out over 4 kJ/mol lower. The largest fall in a barrier was 41 kJ/mol (13%). The reaction enthalpies moved by a mean of 0.1 kJ/mol (0.04%). That leaves out 1 whose repeat hadn't ended.", "doubts": ["Some of these results are doubtful; see the notes after them."], "products_less_reactants": {"enthalpy_at_298_K_kJ_per_mol": {"ωB97M-V": 489.9, "PBE0-D3(BJ)": 494.4, "r²SCAN-D4": 555.0, "ωB97M(2)": 530.1}, "agreement": "The 4 values agree on its sign. They span 65 kJ/mol, or 13% of ωB97M-V's.", "its_parts_kJ_per_mol": {"ωB97M-V electronic energy": 497.2, "spin–orbit shift": -1.2, "PBE0-D3(BJ) zero-point energy": -8.5, "heating to 298 K": 2.5}, "PBE0-D3(BJ)_entropy_at_298_K_J_per_mol_K": 129, "ωB97M-V_Gibbs_energy_at_1_bar_kJ_per_mol": {"298 K": 451, "500 K": 423, "700 K": 394}, "D3(BJ)_dispersion's_part_of_PBE0's_value_kJ_per_mol": 2.1}, "the_broken_bond_in_PBE0-D3(BJ)": {"ligand": "O", "distances_Å": {"Mo–O": 1.684}, "bond_order": 1.8, "relaxed_force_constant_N_per_m": 775, "ligand's_intrinsic_charge_e": -0.55, "ligand's_Bader_charge_e": -0.85, "electronic_energy_to_part_the_unrelaxed_fragments_kJ_per_mol": 653, "their_relaxation_afterwards_kJ_per_mol": {"the rest": -151, "the ligand": 0}}, "repeat_with_ωB97M-V's_structures": {"reaction": {"enthalpy_at_298_K_kJ_per_mol": {"ωB97M-V": 488.8, "PBE0-D3(BJ)": 495.2, "r²SCAN-D4": 555.6, "ωB97M(2)": 529.3}, "change_from_the_first_kJ_per_mol": {"ωB97M-V electronic energy": -1.0, "zero-point energy": -0.4}}}, "ceilings_on_the_rate": {"method": "A rough ceiling, as no path was searched: the equilibrium constant, times the rate at which the two products would rejoin if every collision of hard spheres 5 Å across did so, and at most kT/h. A barrier to rejoining, a change of spin or the need to line up makes the real rate lower, perhaps by powers of ten. It's the forward rate alone, in the high-pressure limit, so a small molecule at a reactor's pressure can be far slower, and a surface far faster. The rates aren't checked against measurements, and an error of 10 kJ/mol changes one 8-fold at 300 °C. The methods share their entropies, whose error can be tenfold too, and isn't in the spread.", "200 °C": {"log10_of_the_rate_per_s": {"ωB97M-V": -37.1, "PBE0-D3(BJ)": -37.6, "r²SCAN-D4": -44.3, "ωB97M(2)": -41.6}, "spread_across_methods_in_powers_of_ten": 7.2, "in_ωB97M-V": {"set_by": "the products' parting", "ΔH_kJ_per_mol": 490, "log10_of_the_prefactor_of_exp(−ΔH/RT)_per_s": 17.0}}, "300 °C": {"log10_of_the_rate_per_s": {"ωB97M-V": -27.7, "PBE0-D3(BJ)": -28.1, "r²SCAN-D4": -33.6, "ωB97M(2)": -31.3}, "spread_across_methods_in_powers_of_ten": 5.9, "in_ωB97M-V": {"set_by": "the products' parting", "ΔH_kJ_per_mol": 491, "log10_of_the_prefactor_of_exp(−ΔH/RT)_per_s": 17.0}}, "400 °C": {"log10_of_the_rate_per_s": {"ωB97M-V": -21.0, "PBE0-D3(BJ)": -21.3, "r²SCAN-D4": -26.0, "ωB97M(2)": -24.1}, "spread_across_methods_in_powers_of_ten": 5.0, "in_ωB97M-V": {"set_by": "the products' parting", "ΔH_kJ_per_mol": 490, "log10_of_the_prefactor_of_exp(−ΔH/RT)_per_s": 17.1}}}, "species": [{"species": "MoO2(tBu-amd)2", "name": "bis(N,N'-di-tert-butylacetamidinato)dioxomolybdenum", "formula": "C20H42MoN4O2", "spin": "singlet", "starts_relaxed": {"by the learned potential": 48, "by DFT, until clearly higher": 2}, "in_PBE0-D3(BJ)": {"bonds_to_the_centre": [{"ligand": "O", "count": 2, "distances_Å": {"Mo–O": 1.684}, "bond_order": 1.8, "relaxed_force_constant_N_per_m": 775, "ligand's_intrinsic_charge_e": -0.55}, {"ligand": "tBu-amd", "count": 2, "binds": "by 2 of its 2 possible donor atoms", "distances_Å": {"Mo–N": [2.115, 2.303]}, "sum_of_those_bonds'_orders": 0.87, "ligand's_intrinsic_charge_e": -0.3}], "angles_degrees": {"N–Mo–N": [59, 80, 97, 98, 151], "N–Mo–O": [91, 92, 96, 101, 152], "O–Mo–O": [107]}, "centre's_charge_e": {"intrinsic": 1.7, "Bader": 2.64}, "dipole_moment_D": 4.08, "highest_filled_level_eV": -5.9, "orbital_gap_eV": 4.42, "zero_point_energy_kJ_per_mol": 1599.4, "entropy_at_298_K_J_per_mol_K": 835, "strongest_harmonic_infrared_bands_[cm⁻¹,km/mol]": [[1233, 306], [1267, 176], [1441, 310], [1617, 513], [3139, 297]], "atoms_Å": "Mo 0.000 0.000 0.000; O -0.748 1.054 -1.080; O 1.662 0.195 -0.192; C 0.766 -2.160 -3.295; C -0.572 -2.005 -2.567; C -1.483 -3.215 -2.814; C -1.284 -0.804 -3.182; N -0.343 -1.753 -1.132; C 0.111 -2.649 -0.232; C 0.347 -4.096 -0.538; N 0.305 -2.086 0.928; C 0.865 -2.694 2.131; C 2.347 -3.028 1.945; C 0.770 -1.653 3.241; C 0.059 -3.911 2.595; H 1.335 -3.026 -2.955; H 0.600 -2.271 -4.368; H 1.379 -1.273 -3.131; H -1.010 -4.172 -2.610; H -2.386 -3.140 -2.208; H -1.783 -3.224 -3.863; H -1.499 -1.021 -4.229; H -0.677 0.096 -3.132; H -2.226 -0.597 -2.674; H 1.057 -4.528 0.156; H 0.726 -4.234 -1.544; H -0.591 -4.648 -0.452; H 2.881 -2.137 1.611; H 2.518 -3.814 1.210; H 2.781 -3.360 2.891; H 1.335 -0.762 2.976; H 1.169 -2.059 4.172; H -0.268 -1.359 3.402; H -0.995 -3.644 2.686; H 0.136 -4.766 1.926; H 0.413 -4.231 3.577; C 2.112 2.044 1.930; C 0.664 2.187 2.387; C 0.693 2.141 3.921; C 0.160 3.541 1.882; N -0.140 1.097 1.804; C -1.425 0.814 2.097; C -2.197 1.481 3.194; N -1.888 -0.118 1.313; C -3.243 -0.662 1.280; C -3.240 -1.811 0.279; C -4.246 0.379 0.775; C -3.664 -1.252 2.629; H 2.523 1.073 2.209; H 2.209 2.146 0.852; H 2.710 2.822 2.408; H -0.243 2.435 4.388; H 1.461 2.827 4.281; H 0.951 1.139 4.266; H 0.801 4.344 2.253; H -0.860 3.759 2.199; H 0.181 3.558 0.792; H -1.949 2.535 3.271; H -1.960 1.009 4.149; H -3.264 1.394 3.029; H -4.234 -2.259 0.219; H -2.957 -1.454 -0.709; H -2.526 -2.578 0.580; H -3.908 0.772 -0.186; H -4.368 1.222 1.455; H -5.227 -0.080 0.636; H -3.798 -0.505 3.409; H -2.913 -1.967 2.969; H -4.612 -1.783 2.518"}}, {"species": "MoO(tBu-amd)2", "name": "bis(N,N'-di-tert-butylacetamidinato)oxomolybdenum", "formula": "C20H42MoN4O", "spin": "singlet", "spins_tried": ["singlet", "triplet"], "starts_relaxed": {"by the learned potential": 118, "by DFT, until clearly higher": 3}, "in_PBE0-D3(BJ)": {"bonds_to_the_centre": [{"ligand": "O", "count": 1, "distances_Å": {"Mo–O": 1.656}, "bond_order": 2.02, "relaxed_force_constant_N_per_m": 860, "ligand's_intrinsic_charge_e": -0.53}, {"ligand": "tBu-amd", "count": 2, "binds": "by 2 of its 2 possible donor atoms", "distances_Å": {"Mo–N": [2.108, 2.148]}, "sum_of_those_bonds'_orders": 1.04, "ligand's_intrinsic_charge_e": -0.33}], "angles_degrees": {"N–Mo–N": [62, 102, 119, 150], "N–Mo–O": [105, 121]}, "centre's_charge_e": {"intrinsic": 1.19, "Bader": 2.01}, "dipole_moment_D": 4.44, "highest_filled_level_eV": -4.31, "orbital_gap_eV": 3.96, "zero_point_energy_kJ_per_mol": 1590.9, "entropy_at_298_K_J_per_mol_K": 803, "strongest_harmonic_infrared_bands_[cm⁻¹,km/mol]": [[1041, 168], [1235, 267], [1450, 250], [1562, 526], [3127, 173]], "atoms_Å": "Mo 0.000 0.000 0.000; O 1.032 -0.748 1.058; C 0.165 2.142 -3.251; C 1.095 2.383 -2.062; C 1.496 3.860 -2.003; C 2.388 1.595 -2.231; N 0.484 1.875 -0.835; C -0.336 2.534 -0.003; C -0.935 3.884 -0.277; N -0.660 1.768 1.024; C -1.118 2.232 2.339; C -0.722 1.149 3.341; C -0.368 3.503 2.752; C -2.625 2.480 2.431; H -0.757 2.718 -3.147; H -0.099 1.087 -3.310; H 0.641 2.436 -4.190; H 1.993 4.086 -1.057; H 0.660 4.544 -2.135; H 2.206 4.062 -2.807; H 2.851 1.805 -3.198; H 3.093 1.860 -1.441; H 2.186 0.532 -2.154; H -0.221 4.686 -0.093; H -1.246 3.946 -1.319; H -1.806 4.048 0.349; H -1.046 1.429 4.345; H -1.162 0.185 3.092; H 0.360 1.017 3.342; H -0.684 4.384 2.195; H 0.706 3.368 2.609; H -0.547 3.704 3.809; H -2.961 3.252 1.738; H -2.881 2.811 3.440; H -3.191 1.575 2.224; C -3.206 -1.002 1.392; C -3.227 -0.838 -0.123; C -4.100 -1.973 -0.666; C -3.830 0.513 -0.504; N -1.827 -0.901 -0.542; C -1.352 -1.309 -1.729; C -2.197 -1.614 -2.933; N -0.032 -1.266 -1.735; C 0.856 -2.041 -2.608; C 0.302 -3.454 -2.821; C 1.126 -1.393 -3.968; C 2.174 -2.200 -1.853; H -2.501 -0.302 1.830; H -4.196 -0.829 1.818; H -2.883 -2.010 1.654; H -5.012 -2.028 -0.069; H -3.585 -2.932 -0.575; H -4.403 -1.831 -1.701; H -3.224 1.321 -0.095; H -4.848 0.613 -0.122; H -3.865 0.632 -1.590; H -2.992 -0.875 -3.025; H -2.661 -2.597 -2.861; H -1.597 -1.581 -3.836; H 1.070 -4.082 -3.275; H 0.024 -3.895 -1.862; H -0.566 -3.476 -3.478; H 1.800 -2.027 -4.548; H 0.215 -1.261 -4.553; H 1.597 -0.419 -3.858; H 2.616 -1.238 -1.602; H 2.888 -2.762 -2.458; H 2.007 -2.732 -0.916"}}, {"species": "O", "name": "oxygen atom", "formula": "O", "smiles": "[O]", "spin": "triplet", "⟨S²⟩_in_ωB97M-V": 2.004}], "notes_on_the_results": {"doubts": ["Without the double hybrid the functionals' values of the reaction energy still span 65 kJ/mol, and no CCSD(T) decides between them."]}, "run_times": ["search over shapes, conformers and spins, with the learned potential OrbMol-v2, 2 runs (68 to 69 atoms): 1,258 to 2,875 s each on 4 vCPUs (AMD EPYC).", "PBE0-D3(BJ) relaxations and vibrations, in the DFT code, 2 runs (68 to 69 atoms): 118 to 179 s each on one H200.", "single points in four functionals, with PBE0's charges and bond orders, in the DFT code, 2 runs (68 to 69 atoms): 60 to 121 s each on one H200.", "PBE0-D3(BJ) relaxations and vibrations, in the DFT code (1 atoms): 5 s on 4 vCPUs (Intel Xeon).", "single points in four functionals, with PBE0's charges and bond orders, in the DFT code (1 atoms): 4 s on 4 vCPUs (AMD EPYC).", "PBE0 single points without and with spin–orbit coupling, in the DFT code, 2 runs (68 to 69 atoms): 87 to 127 s each on 32 vCPUs (AMD EPYC, Intel Xeon).", "PBE0 single points without and with spin–orbit coupling, in the DFT code (1 atoms): 5 s on 4 vCPUs (AMD EPYC).", "PBE0-D3(BJ) single points of the two unrelaxed fragments, in the DFT code (68 atoms): 225 s on 32 vCPUs (AMD EPYC).", "ωB97M-V relaxation and vibrations, in the DFT code, 2 runs (68 to 69 atoms): 2,179 to 2,504 s each on 32 vCPUs (AMD EPYC, Intel Xeon).", "single points in four functionals, with PBE0's charges and bond orders, in the DFT code, 2 runs (68 to 69 atoms): 63 to 135 s each on one H100."]}